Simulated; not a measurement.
{"formula": "La4N2Se3", "space_group": "C2/c", "property": "surface energy and band edges", "of": {"face": "(1 0 0)", "termination": "half a plane of Se, with Se at 1.55 Å and La at 1.68 Å beneath it as cut"}, "method": {"name": "r²SCAN+rVV10 on a slab, with HSE06 for the band edges that are marked so", "program": "dft", "known_error": "In our tests on ten faces, ionisation energies were on average 0.4 eV off in HSE06 and 0.8 in r²SCAN, and up to 1.1 and 1.7 too low (MgO), and seven faces' affinities 0.3 and 0.4 eV off on average, and up to 0.9 and 1.2; the surface energy is untested."}, "notes": ["The band edges are the crystal's own, and leave out the face's states in the gap.", "The cut leaves half of one plane on each side, and a face that ends in a whole plane can have very different values.", "The cut breaks 14.7 La–Se (3.07 to 3.30 Å) bonds per nm², for the two new faces together.", "The slab is bare and stoichiometric. A learned potential (PET-OMat) chose its cut and starting positions, from which r²SCAN+rVV10 relaxed it, with its middle held. A reconstruction may have been missed.", "The remaining notes are on the crystal's structure and ground state.", "The gap in r²SCAN+rVV10 is typically 20 to 30% too narrow, by our tests."], "values": {"surface_energy_J_per_m2": 0.76, "ionisation_energy_eV": 5.73, "electron_affinity_eV": 3.86, "ionisation_energy_hse06_eV": 6.03, "electron_affinity_hse06_eV": 3.64, "gap_at_face_eV": 1.57, "filled_surface_states_above_valence_top_eV": 0.3, "tensile_surface_stress_averaged_over_directions_N_per_m": 0.6, "outer_atoms_move_out_from_slab_middle_A": {"Se": -0.09}}, "structure": {"cell": {"a": 13.347, "b": 10.342, "c": 6.57, "beta": 89.96}, "sites": [["La", "8f", 0.1255, 0.1816, 0.0295], ["La", "8f", 0.1647, 0.422, 0.5741], ["N", "8f", 0.2058, 0.3745, 0.9164], ["Se", "4e", 0, 0.4031, 0.25], ["Se", "8f", 0.1162, 0.1308, 0.5356]], "relaxed_in": "r²SCAN+rVV10", "starting_structure": "a calculated one from the Materials Project", "slab": {"atoms": 54, "thickness_A": 20.0, "surface_cell": {"a": 6.57, "b": 10.34, "gamma": 90.0}}}, "ground_state": {"method": "r²SCAN+rVV10", "program": "dft", "energy_above_hull_meV_per_atom": 0, "magnetic_order": "none"}, "run_times": {"this_property": ["The learned potential PET-OMat, first guess at the structure, which DFT may not use (18 atoms): 8 s on 4 vCPUs (Intel Xeon).", "The learned potential PET-OMat, screening and relaxations of candidate slabs, 3 runs (at most 128 atoms): from 52 s (1 face) to 8.4 min (15 faces) on 16 vCPUs (AMD EPYC), summing to 10 min.", "r²SCAN+rVV10 relaxation in a fixed cell, 8 runs (cell with vacuum): from 27 s (36 atoms, 6 k-points, 5 steps) to 4.0 min (108 atoms, 4 k-points, 6 steps) on 16 vCPUs (AMD EPYC), summing to 9.2 min.", "r²SCAN+rVV10 single point, 13 runs: from 16 s (36 atoms, 4 k-points, cell with vacuum) to 1.8 min (108 atoms, 4 k-points, cell with vacuum) on 16 vCPUs (AMD EPYC), summing to 8.6 min.", "r²SCAN+rVV10 single point, 2 runs (18 atoms): 30 s (36 k-points) and 32 s (32 k-points) on 4 vCPUs (AMD EPYC).", "r²SCAN+rVV10 single point with band energies, 4 runs (cell with vacuum): from 89 s (54 atoms, 12 k-points, bands at 20 k-points) to 4.2 min (108 atoms, 4 k-points, bands at 12 k-points) on 16 vCPUs (AMD EPYC), summing to 8.9 min.", "r²SCAN+rVV10 single point with band energies, 2 runs (18 atoms, bands at 1 k-point): 24 s (16 k-points) and 30 s (36 k-points) on 4 vCPUs (AMD EPYC).", "HSE06 single point with band energies (18 atoms, 36 k-points, bands at 5 k-points): 32 s on 32 vCPUs (AMD EPYC).", "HSE06 single point (72 atoms, 2 k-points, cell with vacuum): 94 min on 32 vCPUs (Intel Xeon).", "HSE06 single point, 3 runs (36 atoms, 4 k-points, cell with vacuum): 21 to 55 min each on 16 vCPUs (AMD EPYC), summing to 1.9 h.", "Together these used 91 vCPU-hours.", "These runs were for 4 cuts of its faces together."]}}